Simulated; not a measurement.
{"material": "amorphous MgAl₂O₄", "defect": "Cr in place of Mg", "method": "These results are calculated by density functional theory, in the hybrid HSE06 unless a key names another functional. The film is modelled by 6 periodic cells, with no surface, which were chosen from 8 for a low energy and a wide gap. First the learned potential PET-MAD-S 1.6 quenched them from the melt at about 60 K/ps, with springs to keep hot anions from pairing. r²SCAN then aged each by keeping whichever of over 100 local disturbances lowered it, and r²SCAN+rVV10 relaxed it to zero stress. Plain r²SCAN then relaxed its atoms once more. Each site is a random Mg atom of a cell. The film only relaxes about the defect, and isn't melted or annealed with it, so an impurity that was there during growth may be bonded otherwise. Our plane-wave PAW DFT code relaxed each charge at fixed volume and spin, first in r²SCAN (500 eV) from distorted starts and from the neighbouring charges' structures, and then in HSE06 (450 eV) from the best of those, at the k-point (¼, ¼, ¼), with Γ too for the band edges. Spin–orbit coupling and zero-point motion are left out. Charged cells have Kumagai and Oba's correction, and vertical levels that of Gake et al., both in our own code, with the film's dielectric constants from perturbation theory in r²SCAN, at Γ in one to three of its cells.", "known_error": "In our tests, mostly on vacancies, H and main-group guests in oxides and nitrides, a site's thermodynamic level in HSE06 moved by 0.05 eV in VASP at the same structures (root mean square), by 0.2 in a cell four times as large, and by 0.2 with 60% more starts, which moved a mean of six sites by 0.1. Most hardly moved, and a few by 1 eV or more. Those starts moved HSE06's vertical levels by 0.4 eV, and formation energies in both HSE06 and r²SCAN by 0.2, apart from two sites in Si₃N₄. Where we compared them, HSE06's gaps of such cells lay from about 1.5 eV under measured ones (SiO₂ and AlN) to about 1 over (Nb₂O₅), so whether a level near an edge is in a real film's gap isn't settled.", "check_against_measurements": "In HSE06, eleven vertical levels in amorphous oxides were 0.9 eV from measured absorption, photoemission and detrapping energies (root mean square), which misses our bar of 0.6, though an absorption also has the attraction that these leave out. The error in a change was 1.2 eV, against 2.1 for predicting none. HSE06's thermodynamic levels in two silicate glasses failed against redox potentials in melts: under 80% of pairs were in order, and changes were worse than predicting none. A melt compensates each charge and these cells don't, and the errors follow the defect's charge, by about 1 eV for each unit.", "definitions": "A level is the Fermi level at which two relaxed charges are equal in energy, whatever barrier lies between them. A vertical level keeps the atoms of its first charge, and has no attraction between electron and hole. Each method's edges are its own highest filled and lowest empty levels of the same cell with nothing added. They can be tail states, and they and the film's own traps can lie on the miscoordinated atoms that a fast quench leaves. U is the level at which a charge gains an electron less that at which it loses one. It is given only at sites where every carrier is on or beside the defect, and the spin on the Cr changes in both steps with no bond between anions made or broken, so its mean needn't be the difference of the mean levels. A carrier counts as spread if under about half of it lies in a sphere of 15 atoms' volume. So small a cell can't hold a shallow, hydrogen-like state. A state with no unpaired electron is spin-restricted. Each method has its own state of each charge, which is the lowest that it found, except that one with a spread carrier has to be 0.7 eV lower to count, and one with a carrier trapped elsewhere 0.5 eV. Charges that weren't tried can be lower, as the film itself can trap further carriers. A bond is any contact within 0.45 Å of the covalent radii's sum that no third atom bridges at over 80°. Formation energies have the Fermi level at the method's own valence edge, and exchange atoms with bcc Cr and hcp Mg. They leave out what the glass itself gained, where undoing the defect shows a gain. If the Cr held all the change, its formal valence would be the charge plus 2. An atom's spin or share is that in its Voronoi cell.", "charges_tried": ["+3", "+2", "+1", "0", "−1"], "charges_left_out_as_too_large_for_the_cell": ["+4"], "site": "1 of 6", "place_angstrom": [0.75, 2.35, 4.04], "bonds_of_the_Mg_that_was_there_in_r2scan": "O at 2.02, O at 2.04, O at 2.12, O at 2.14, O at 2.17, O at 2.18 Å", "the_host_cells_atoms_by_number_of_bonds_in_r2scan": {"Al": {"4": 15, "5": 14, "6": 1}, "Mg": {"4": 8, "5": 6, "6": 1}, "O": {"2": 1, "3": 34, "4": 25}}, "structure_before_relaxing_made_from_the_r2scan_host": {"lattice_angstrom": [[10.447, 0.019, -0.04], [0.021, 10.266, 0.181], [-0.04, 0.179, 10.483]], "positions_angstrom": {"Al1": [1.26, 9.81, 3.85], "Al2": [0.5, 5.47, 6.06], "Al3": [0.88, 9.59, 0.73], "Al4": [9.5, 1.02, 5.87], "Al5": [7.28, 7.59, 9.92], "Al6": [8.82, 6.41, 8.09], "Al7": [5.81, 3.59, 3.94], "Al8": [3.01, 1.25, 1.59], "Al9": [2.69, 9.31, 6.82], "Al10": [2.61, 4.46, 4.42], "Al11": [8.78, 2.96, 1.05], "Al12": [8.59, 1.31, 3.38], "Al13": [6.08, 1.05, 8.55], "Al14": [-0.02, 8.35, 6.32], "Al15": [10.11, 1.51, 8.99], "Al16": [6.67, 5.59, 6.21], "Al17": [2.53, 4.34, 1.5], "Al18": [4.44, 6.99, 9.82], "Al19": [10.18, 4.74, 2.85], "Al20": [4.85, 5.85, 2.76], "Al21": [2.59, 7.57, 1.63], "Al22": [6.97, 7.8, 2.28], "Al23": [10.04, 7.88, 3.13], "Al24": [8.16, 9.79, 7.99], "Al25": [4.93, 3.29, 6.98], "Al26": [8.31, 9.95, 0.69], "Al27": [6.52, 5.01, 0.51], "Al28": [3.02, 1.26, 8.93], "Al29": [1.56, 2.87, 6.96], "Al30": [5.95, 0.3, 2.87], "Mg31": [8.68, 3.75, 5.47], "Mg32": [3.55, 6.3, 6.71], "Mg33": [9.9, 6.55, 0.6], "Mg34": [7.75, 8.5, 5.01], "Mg35": [5.0, 9.57, 0.45], "Mg36": [0.29, 4.43, 9.39], "Mg37": [1.4, 7.34, 9.02], "Mg38": [5.56, 8.5, 7.25], "Mg39": [3.33, 4.59, 9.17], "Mg40": [4.09, 8.54, 4.29], "Mg41": [5.49, 2.54, 1.22], "Mg42": [7.63, 3.83, 8.84], "Mg43": [6.4, 1.0, 5.35], "Mg44": [3.48, 1.31, 4.71], "O45": [8.1, 4.94, 7.19], "O46": [8.33, 7.61, 3.38], "O47": [6.29, 2.11, 3.04], "O48": [1.29, 7.9, 0.38], "O49": [3.16, 6.56, 8.63], "O50": [5.9, 4.55, 2.19], "O51": [6.51, 10.25, 7.29], "O52": [3.9, 7.97, 0.52], "O53": [0.26, 6.43, 2.46], "O54": [2.41, 2.96, 5.32], "O55": [3.41, 2.98, 7.92], "O56": [8.26, 8.09, 8.47], "O57": [1.31, 1.8, 8.44], "O58": [5.7, 8.05, 9.17], "O59": [10.15, 0.65, 4.17], "O60": [3.54, 2.92, 1.36], "O61": [8.13, 1.91, 5.16], "O62": [8.53, 8.11, 0.65], "O63": [0.98, 4.48, 7.48], "O64": [10.07, 4.85, 4.65], "O65": [2.24, 0.46, 0.18], "O66": [4.96, 10.26, 4.51], "O67": [8.47, 1.17, 1.51], "O68": [6.98, 4.56, 4.82], "O69": [6.47, 6.74, 0.97], "O70": [3.47, 0.06, 7.75], "O71": [7.61, 5.84, 9.54], "O72": [6.65, 9.45, 1.67], "O73": [9.95, 10.44, 10.28], "O74": [6.72, 7.32, 6.18], "O75": [9.02, 9.45, 6.33], "O76": [9.4, 4.67, 1.2], "O77": [1.54, 4.07, 2.99], "O78": [4.29, 4.69, 4.03], "O79": [7.11, 3.31, 0.3], "O80": [9.12, 1.01, 7.67], "O81": [9.45, 2.94, 2.91], "O82": [1.84, 4.65, 10.42], "O83": [4.72, 1.17, 9.65], "O84": [0.08, 2.43, 6.05], "O85": [3.9, 8.13, 6.25], "O86": [7.34, 0.18, 9.45], "O87": [1.24, 8.59, 7.5], "O88": [9.44, 2.98, 9.72], "O89": [2.2, 10.16, 5.4], "O90": [4.61, 0.6, 1.73], "O91": [6.28, 2.67, 7.94], "O92": [7.46, 10.18, 4.02], "O93": [10.21, 6.29, 9.2], "O94": [5.47, 7.4, 3.31], "O95": [2.14, 5.79, 5.45], "O96": [2.59, 8.63, 3.02], "O97": [5.09, 2.52, 5.4], "O98": [3.23, 5.92, 1.98], "O99": [0.41, 8.31, 4.65], "O100": [2.06, 1.15, 3.04], "O101": [4.9, 5.28, 10.12], "O102": [0.18, 9.35, 2.34], "O103": [5.09, 5.05, 6.88], "O104": [9.89, 6.76, 6.63], "Cr105": [0.75, 2.35, 4.04]}}, "gap_in_hse06_ev": 5.34, "gap_in_r2scan_ev": 4.27, "levels": [{"charges": "+3/+2", "above_valence_edge_in_hse06_ev": -0.25, "below_conduction_edge_in_hse06_ev": 5.59, "above_valence_edge_in_r2scan_ev": -0.53, "notes_on_hse06": ["Here it lies below the valence edge, so charge +3 is at best metastable."]}, {"charges": "+2/+1", "above_valence_edge_in_hse06_ev": 1.45, "below_conduction_edge_in_hse06_ev": 3.89, "above_valence_edge_in_r2scan_ev": 0.98}, {"charges": "+1/0", "above_valence_edge_in_hse06_ev": 3.36, "below_conduction_edge_in_hse06_ev": 1.98, "above_valence_edge_in_r2scan_ev": 2.86}, {"charges": "0/−1", "above_valence_edge_in_hse06_ev": 5.57, "below_conduction_edge_in_hse06_ev": -0.23, "above_valence_edge_in_r2scan_ev": 4.5, "notes_on_hse06": ["Here it lies above the conduction edge, so charge −1 is at best metastable."]}], "vertical_levels": [{"from_charge": "+3", "to_charge": "+2", "above_valence_edge_in_hse06_ev": 0.94, "below_conduction_edge_in_hse06_ev": 4.4}, {"from_charge": "+2", "to_charge": "+1", "above_valence_edge_in_hse06_ev": 3.08, "below_conduction_edge_in_hse06_ev": 2.26}, {"from_charge": "+1", "to_charge": "+2", "above_valence_edge_in_hse06_ev": -0.13, "below_conduction_edge_in_hse06_ev": 5.47, "notes_on_hse06": ["Here it lies within the valence band."]}, {"from_charge": "+1", "to_charge": "0", "above_valence_edge_in_hse06_ev": 5.56, "below_conduction_edge_in_hse06_ev": -0.22, "notes_on_hse06": ["Here it lies within the conduction band."]}, {"from_charge": "0", "to_charge": "+1", "above_valence_edge_in_hse06_ev": 1.49, "below_conduction_edge_in_hse06_ev": 3.85}], "u_by_charge_in_hse06_ev": {"+2": 1.69, "+1": 1.91, "0": 2.21}, "states_in_hse06": [{"charge": "+3", "unpaired_electrons": 1, "carriers": "on or beside the defect", "formation_energy_in_r2scan_ev": -0.6, "correction_included_in_hse06_ev": 2.07, "bonds_of_the_added_Cr": "O at 1.64, O at 1.80, O at 1.84, O at 1.85, O at 1.97 Å", "atoms_with_most_spin": [{"atom": "Cr105", "spin": 1.15}], "other_minima": [{"uncorrected_energy_over_this_in_hse06_ev": -0.06, "unpaired_electrons": 3, "carriers": "some trapped elsewhere in the film"}], "unpaired_electrons_tried_in_either_method": [1, 3], "starts": {"HSE06": 2, "r²SCAN": 14}, "largest_force_ev_per_angstrom": 0.037, "relaxed_positions_of_atoms_that_moved_over_0.15_angstrom": {"Al1": [1.31, 9.56, 3.73], "Al4": [9.49, 0.86, 5.92], "Al11": [8.61, 2.88, 0.78], "Al21": [2.67, 7.59, 1.49], "Al23": [9.96, 7.79, 3.03], "Al29": [1.7, 2.76, 7.0], "Mg31": [8.56, 3.87, 5.55], "Mg33": [9.58, 6.23, 0.57], "Mg36": [0.35, 4.29, 9.24], "Mg41": [5.46, 2.64, 1.38], "Mg44": [3.65, 1.18, 5.2], "O47": [6.41, 2.15, 3.12], "O53": [0.12, 6.35, 2.33], "O54": [2.36, 2.82, 5.11], "O55": [3.36, 3.12, 7.82], "O57": [1.27, 1.9, 8.56], "O61": [8.29, 1.96, 5.19], "O63": [0.73, 4.21, 7.3], "O67": [8.55, 1.28, 1.59], "O70": [3.18, 0.54, 7.27], "O71": [7.73, 5.82, 9.74], "O76": [9.26, 4.32, 1.52], "O79": [6.96, 3.27, 0.22], "O81": [10.01, 2.71, 3.33], "O83": [4.62, 0.94, 9.46], "O84": [0.48, 1.89, 5.94], "O88": [9.33, 3.0, 9.62], "O89": [2.28, 10.01, 5.15], "O99": [0.38, 8.18, 4.58], "O100": [1.82, 1.13, 2.92], "Cr105": [0.85, 2.01, 4.14]}}, {"charge": "+2", "unpaired_electrons": 2, "carriers": "on or beside the defect", "lowest_of_the_charges_tried_at_fermi_levels": "below 1.45 eV", "formation_energy_in_r2scan_ev": -1.13, "correction_included_in_hse06_ev": 0.96, "bonds_of_the_added_Cr": "O at 1.74, O at 1.84, O at 1.85, O at 1.88, O at 2.17, O at 2.41 Å", "atoms_with_most_spin": [{"atom": "Cr105", "spin": 2.0}], "unpaired_electrons_tried_in_either_method": [0, 2], "starts": {"HSE06": 1, "r²SCAN": 10}, "largest_force_ev_per_angstrom": 0.026, "relaxed_positions_of_atoms_that_moved_over_0.15_angstrom": {"Al1": [1.27, 9.61, 3.73], "Al11": [8.6, 2.87, 0.78], "Al23": [9.96, 7.78, 3.03], "Al29": [1.7, 2.78, 6.97], "Mg33": [9.59, 6.23, 0.58], "Mg36": [0.34, 4.29, 9.25], "Mg41": [5.44, 2.65, 1.37], "Mg44": [3.62, 1.2, 5.18], "O53": [0.1, 6.3, 2.35], "O57": [1.27, 1.91, 8.55], "O63": [0.82, 4.27, 7.34], "O70": [3.19, 0.54, 7.26], "O71": [7.7, 5.82, 9.7], "O76": [9.24, 4.35, 1.45], "O79": [6.95, 3.28, 0.22], "O81": [9.83, 2.75, 3.29], "O83": [4.63, 0.92, 9.45], "O84": [0.43, 1.99, 5.93], "O88": [9.32, 2.99, 9.61], "O89": [2.28, 9.97, 5.16], "O99": [0.36, 8.19, 4.57], "O100": [1.84, 1.13, 2.94], "Cr105": [0.79, 2.08, 4.12]}}, {"charge": "+1", "unpaired_electrons": 3, "carriers": "on or beside the defect", "lowest_of_the_charges_tried_at_fermi_levels": "above 1.45 eV and below 3.36 eV", "formation_energy_in_r2scan_ev": -0.15, "correction_included_in_hse06_ev": 0.3, "bonds_of_the_added_Cr": "O at 1.91, O at 1.92, O at 1.96, O at 2.02, O at 2.18, O at 2.21 Å", "atoms_with_most_spin": [{"atom": "Cr105", "spin": 2.82}], "other_minima": [{"uncorrected_energy_over_this_in_hse06_ev": 0.29, "unpaired_electrons": 3}], "unpaired_electrons_tried_in_either_method": [1, 3], "starts": {"HSE06": 2, "r²SCAN": 11}, "largest_force_ev_per_angstrom": 0.036, "relaxed_positions_of_atoms_that_moved_over_0.15_angstrom": {"Al1": [1.25, 9.72, 3.72], "Al11": [8.64, 2.91, 0.84], "Mg33": [9.69, 6.37, 0.6], "Mg41": [5.44, 2.66, 1.36], "Mg44": [3.61, 1.21, 5.2], "O70": [3.29, 0.5, 7.25], "O76": [9.28, 4.47, 1.35], "O81": [9.59, 2.89, 3.28], "O83": [4.64, 0.92, 9.46], "O89": [2.29, 10.01, 5.17], "O100": [1.79, 1.12, 2.8]}}, {"charge": "0", "unpaired_electrons": 4, "carriers": "on or beside the defect", "lowest_of_the_charges_tried_at_fermi_levels": "above 3.36 eV", "formation_energy_in_r2scan_ev": 2.71, "bonds_of_the_added_Cr": "O at 1.95, O at 1.96, O at 2.02, O at 2.06 Å", "atoms_with_most_spin": [{"atom": "Cr105", "spin": 3.66}], "other_minima": [{"uncorrected_energy_over_this_in_hse06_ev": 0.13, "unpaired_electrons": 4}], "unpaired_electrons_tried_in_either_method": [0, 2, 4], "starts": {"HSE06": 2, "r²SCAN": 12}, "largest_force_ev_per_angstrom": 0.023, "relaxed_positions_of_atoms_that_moved_over_0.15_angstrom": {"Al1": [1.23, 9.71, 3.66], "Al7": [5.7, 3.63, 4.04], "Al9": [2.6, 9.33, 6.69], "Al19": [10.27, 4.59, 2.81], "Al23": [9.9, 7.82, 3.08], "Al29": [1.67, 2.83, 7.08], "Mg31": [8.57, 3.78, 4.92], "Mg36": [0.25, 4.35, 9.54], "Mg40": [3.96, 8.68, 4.27], "Mg41": [5.46, 2.69, 1.37], "Mg44": [3.63, 1.23, 5.27], "O45": [7.99, 5.03, 7.28], "O47": [6.2, 2.18, 3.14], "O53": [-0.01, 6.32, 2.45], "O57": [1.31, 1.92, 8.65], "O64": [10.2, 4.7, 4.66], "O65": [2.32, 0.33, 0.09], "O70": [3.18, 0.49, 7.26], "O71": [7.71, 5.84, 9.73], "O76": [9.84, 4.37, 1.02], "O81": [9.02, 3.14, 2.95], "O82": [1.89, 4.8, 10.37], "O83": [4.65, 0.87, 9.42], "O84": [0.42, 1.99, 6.17], "O88": [9.3, 2.93, 9.63], "O89": [2.28, 10.0, 5.12], "O96": [2.56, 8.62, 2.86], "O97": [5.17, 2.56, 5.54], "O100": [1.82, 1.04, 2.72], "O102": [0.08, 9.25, 2.25], "Cr105": [1.04, 2.0, 4.32]}}, {"charge": "−1", "unpaired_electrons": 3, "carriers": "on or beside the defect", "formation_energy_in_r2scan_ev": 7.21, "correction_included_in_hse06_ev": 0.08, "bonds_of_the_added_Cr": "O at 1.98, O at 1.99, O at 2.02, O at 2.08 Å", "atoms_with_most_spin": [{"atom": "Cr105", "spin": 3.42}], "other_minima": [{"uncorrected_energy_over_this_in_hse06_ev": 0.35, "unpaired_electrons": 5, "carriers": "some away from the defect"}], "unpaired_electrons_tried_in_either_method": [1, 3, 5], "starts": {"HSE06": 2, "r²SCAN": 15}, "largest_force_ev_per_angstrom": 0.014, "relaxed_positions_of_atoms_that_moved_over_0.15_angstrom": {"Al12": [8.36, 1.36, 3.4], "Al29": [1.41, 2.91, 6.93], "Mg44": [3.37, 1.26, 4.83], "O54": [2.46, 2.94, 5.49], "O55": [3.52, 3.02, 8.1], "O64": [10.0, 4.99, 4.63], "O70": [3.43, 0.22, 7.55], "O81": [9.19, 3.05, 2.98], "O82": [1.83, 4.88, 10.38], "O83": [4.73, 1.04, 9.57], "O84": [-0.09, 2.56, 6.11], "O100": [2.18, 1.06, 3.06], "Cr105": [0.57, 2.2, 3.19]}}]}